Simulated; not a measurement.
{"formula": "Sb2OS2", "space_group": "P4/nmm", "property": "spin–orbit splittings at the band edges", "method": {"name": "r²SCAN with spin–orbit coupling", "program": "dft", "known_error": "In our tests on 11 semiconductors with no atom heavier than tellurium, r²SCAN's split-off energies were typically 5% under the measured ones (in Carrier and Wei, arXiv:cond-mat/0403409), while its gaps are usually too narrow, and its spin splittings have had only one test against measurement (Sakano et al., arXiv:1205.3005)."}, "notes": ["The bands, and so the gap, were made self-consistent with spin–orbit coupling, with no atom moved.", "The crystal has an inversion, which with time reversal keeps every level twofold, so no band's spins are split.", "Coordinates of k are in the reciprocal axes of the conventional cell.", "The remaining notes are on the crystal's structure and ground state.", "The ground state's two gaps alone don't show whether spin–orbit coupling has inverted the bands.", "With spin–orbit coupling a gap in r²SCAN+rVV10 is usually too narrow, unless the bands are inverted, so it needn't be nearer the real one than the gap without."], "caution": "Some of these results are doubtful; see the notes after them.", "structure": {"origin_choice": 2, "cell": {"a": 3.836, "c": 13.536}, "sites": [["Sb", "2c", 0.25, 0.25, 0.09], ["Sb", "2c", 0.25, 0.25, 0.6355], ["O", "2a", 0.75, 0.25, 0], ["S", "2c", 0.25, 0.25, 0.3837], ["S", "2c", 0.25, 0.25, 0.8133]], "relaxed_in": "r²SCAN+rVV10", "starting_structure": "a guess, made by putting other elements into another crystal's structure, and relaxing or resizing it with learned potentials"}, "values": {"r²SCAN_gap_without_the_coupling_eV": 0.32, "r²SCAN_gap_with_the_coupling_eV": 0.14, "valence_top_at": "near k = (0.48, 0, 0)", "conduction_bottom_at": "near k = (0.48, 0, 0)", "valence_spin_splitting_meV": 0, "valence_spin_splitting_coefficient_α_eV_Å": 0, "conduction_spin_splitting_meV": 0, "conduction_spin_splitting_coefficient_α_eV_Å": 0}, "ground_state": {"method": "r²SCAN+rVV10", "program": "dft", "energy_above_hull_meV_per_atom": 69, "magnetic_order": "none"}, "notes_on_the_results": {"notes": ["In so narrow a gap the coupling may have inverted the bands, which this calculation doesn't check.", "Without the coupling, neither edge is a threefold level that lies clear of the other bands, so no split-off energy is given.", "The remaining notes are on the crystal's structure and ground state.", "The crystal lies 69 meV per atom above another structure of this formula, a measured one (COD 9009342) in space group P-1.", "In r²SCAN+rVV10, a gap as narrow as this crystal's is often half the real one, or less."]}, "run_times": {"this_property": ["r²SCAN single point, 2 runs (10 atoms): 5 s (50 k-points) and 9 s (196 k-points) on 4 vCPUs (AMD EPYC).", "r²SCAN single point with band energies, 6 runs (10 atoms, 128 k-points): from 6 s (bands at 4 k-points) to 15 s (bands at 86 k-points) on 4 vCPUs (AMD EPYC), summing to 52 s.", "r²SCAN+SOC single point with band energies (10 atoms, 72 k-points, with a search for the band edges over many further k-points): 20 s on 16 vCPUs (AMD EPYC).", "Together these used 9.7 vCPU-minutes."]}}